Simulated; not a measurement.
{"formula": "Mg2Pb", "space_group": "Fm-3m", "property": "the formation energy and the cohesive energy", "method": {"name": "the RPA on formation and cohesion, starting from the crystal as relaxed in r²SCAN", "program": "VASP 6.6.1", "as_run": ["VASP calculated the energy by the RPA, with exact exchange, on r²SCAN's orbitals, for the structure that r²SCAN relaxed, and moved no atom."], "by_quantity": ["formation energy, cohesive energy: RPA"], "in_general": "Exact exchange plus correlation in the random-phase approximation (RPA), on r²SCAN's orbitals, for the relaxed crystal, its elements and most free atoms, without vibrations. It takes metals and magnets. In our tests it missed 41 measured formation enthalpies by 0.05 eV per atom on average, and r²SCAN by 0.07. Twelve light insulators' cohesive energies were 0.1 to 0.4 eV per atom below the measurements in Goldzak et al. (2022). VASP gives the exchange and correlation energies. In a second check, our DFT code repeats them for the crystal and most elements, but no free atom. Our own scripts combine and extrapolate runs with several cutoffs, k-meshes, boxes and frozen cores.", "caveats": ["The error is judged from the changes with the k-mesh and from tests against a second program. The cohesive energy's error also has an allowance for the free atoms, which is largest, and partly a guess, for an open d shell. Both errors leave out the RPA's own error.", "The RPA's orbitals, r²SCAN's and not PBEsol's, were chosen here partly because they matched measured energies and volumes slightly better, in tests that may have included this crystal."]}, "notes": ["VASP calculated the energy by the RPA, with exact exchange, on r²SCAN's orbitals, for the structure that r²SCAN relaxed, and moved no atom.", "The error is judged from the changes with the k-mesh and from tests against a second program. The cohesive energy's error also has an allowance for the free atoms, which is largest, and partly a guess, for an open d shell. Both errors leave out the RPA's own error. Between two forms of one formula the elements cancel, which usually leaves an error of 0.01 to 0.025 eV per atom. The calculations went as far as 216 k-points for Mg₂Pb."], "values": {"formation_energy_by_the_RPA_in_eV_per_atom": -0.18, "cohesive_energy_by_the_RPA_in_eV_per_atom": 2.09}, "structure": {"cell": {"a": 6.828}, "sites": [["Mg", "8c", 0.25, 0.25, 0.25], ["Pb", "4a", 0, 0, 0]], "relaxed_in": "r²SCAN", "starting_structure": "a measured one from the Crystallography Open Database"}, "notes_on_the_results": {"notes": ["Formation energy by the RPA: −0.18 ± 0.03 eV per atom, from hcp Mg (space group P6_3/mmc) and fcc Pb (space group Fm-3m), whose energies were found beforehand. Solid Mg and Pb are as r²SCAN+rVV10 relaxed them.", "r²SCAN itself gives a formation energy of −0.173 eV per atom.", "Cohesive energy by the RPA: 2.09 ± 0.05 eV per atom, from free atoms, without zero-point motion. For comparison, it gives 1.37 for hcp Mg and 3.00 for fcc Pb, in eV per atom.", "r²SCAN itself gives a cohesive energy of 2.25 eV per atom. On the same structure as the RPA, exact exchange alone gives 1.0 eV per atom. All of these leave out spin–orbit coupling, which lowers a free atom of Pb, whose shell is open. That alone would make a measured cohesive energy lower, by up to about 0.48 eV per atom."], "on_the_method": {"uncertainty_of_the_calculation": {"formation energy": "0.03 eV per atom", "cohesive energy": "0.05 eV per atom"}}}, "run_times": {"this_calculation": ["Choice of k-meshes: 1 s on 4 vCPUs (Intel Xeon).", "VASP, r²SCAN ground state (3 atoms, 18×18×18 k-mesh): 95 s on 16 vCPUs (Intel Xeon).", "VASP, RPA@r²SCAN total energy with its ground state (3 atoms, 3×3×3 k-mesh, 540 eV cutoff, all bands, 360 eV response cutoff): 17 min on 32 vCPUs (AMD EPYC).", "VASP, EXX@r²SCAN energy with its ground state, 2 runs (3 atoms, 3×3×3 k-mesh): 21 s each on 16 vCPUs.", "VASP, RPA@r²SCAN total energy at reduced cutoffs with its ground state, 2 runs (3 atoms, 400 eV cutoff, bands to 157 eV, 107 eV response cutoff): 56 s (3×3×3 k-mesh) and 3.2 min (4×4×4 k-mesh) on 16 vCPUs.", "VASP, RPA@r²SCAN total energy at reduced cutoffs with its ground state (3 atoms, 6×6×6 k-mesh, 400 eV cutoff, bands to 157 eV, 107 eV response cutoff): 6.3 min on 32 vCPUs (AMD EPYC).", "Together these used 14 vCPU-hours."]}}